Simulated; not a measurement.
{"formula": "Na2PrSmSe4", "space_group": "P2/m", "property": "Bader charges", "method": {"name": "r²SCAN+rVV10, with Bader's analysis of the density", "program": "our DFT code", "known_error": "In our tests on ten compounds of lanthanides with 4f in the core, our DFT code's charge on the lanthanide was 0.03 to 0.08 e higher than VASP's, and no other element's differed by more."}, "notes": ["A Bader charge is not an oxidation state: in a salt it's usually smaller, and in an alloy it also counts how the atoms share the space.", "Our own script averages the atoms' charges, and gives any maximum of the density on a bond between two like atoms of a non-metal or metalloid to those atoms.", "The remaining notes are on the crystal's structure and ground state.", "Pr and Sm are calculated as trivalent, with their 4f electrons held in the core, so those moments and levels are left out. Their PAW files are pslibrary's, regenerated with an added f projector that was set by agreement with VASP.", "Sm's empty 4f level may really lie below the conduction band, and narrow the gap.", "The gap in r²SCAN+rVV10 is usually too narrow, unless a real 4f level lies inside it."], "values": {"mean_charges_e": {"Na": 0.86, "Pr": 1.88, "Sm": 1.88, "Se": -1.37}, "mean_basin_volumes_Å3": {"Na": 9.7, "Pr": 20.4, "Sm": 18.6, "Se": 38.9}}, "structure": {"cell": {"a": 7.339, "b": 4.236, "c": 7.301, "beta": 109.57}, "sites": [["Na", "1a", 0, 0, 0], ["Na", "1e", 0.5, 0.5, 0], ["Pr", "1f", 0, 0.5, 0.5], ["Sm", "1g", 0.5, 0, 0.5], ["Se", "2m", 0.2518, 0, 0.7411], ["Se", "2n", 0.2584, 0.5, 0.2615]], "relaxed_in": "r²SCAN+rVV10", "starting_structure": "a calculated one from the Alexandria database"}, "ground_state": {"method": "r²SCAN+rVV10", "program": "our DFT code", "energy_above_hull_meV_per_atom": 2, "magnetic_order_without_4f_moments": "none"}, "run_times": {"this_property": ["Our DFT code, r²SCAN+rVV10 single point with Bader charges (8 atoms, 200 k-points): 42 s on 4 vCPUs (Intel Xeon)."]}}